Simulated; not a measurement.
{"pair": "Nb–W", "atomic_numbers": [41, 74], "series": ["Short-range repulsion between Nb and another atom", "Short-range repulsion between W and another atom"], "about": "The energy of two neutral atoms as they're pushed together, over that of the separate atoms in the same method. It sets how an ion scatters and slows in plasma etching, sputtering and implantation. Each value is that of the lowest electronic state found with the nuclei at rest. A real collision can be too fast to stay in that state, and can eject electrons, and in a solid the neighbours change the last few eV.", "method": "All-electron calculations in PySCF, spin-unrestricted, with scalar relativity (spin-free X2C), Gaussian nuclei, density fitting and no spin–orbit coupling. The basis is Dyall's uncontracted all-electron triple-zeta one, to which we added even-tempered diffuse functions, and d and f functions in its gaps. It has no counterpoise correction. Of the functionals, r²SCAN is the main one, and only ωB97M-V has a term for dispersion.", "search": "At each distance r²SCAN searched the spins and the numbers of filled σ, π, δ and φ orbitals, in the like double-zeta basis, with real orbitals and the symmetry C2v. It moved one electron at a time, tried the neighbouring distances' configurations and orbitals, and tried opposite spins on the two atoms. The other methods ranked up to twelve of its configurations within 2 eV of its lowest, in that basis. Its own lowest few and each of theirs were then run in the triple-zeta basis, where each method gives its lowest. They all start from r²SCAN's orbitals, so they can miss a state that it puts higher or lacks, as where Hartree–Fock would part the two spins further, or slide into another of the same symmetry. No solution's stability was tested, so one may be a saddle point, and too high. For each free atom, up to eight within 2 eV were run in every method. A d-block atom was also run from every high-spin filling of its s and d orbitals, and of their hybrids. Under about 100 eV, Hartree–Fock then made a like search of its own for the pair, and gives the lower of its two results. MP2 and CCSD(T) weren't run on that search's states.", "correlated_methods": "CCSD(T) is unrestricted MP2 in the triple-zeta basis, plus the difference between CCSD(T) and MP2 in the double-zeta one, without its highest empty orbitals. For the pair it's the lowest over the configurations that are lowest in r²SCAN, ωB97M-V or MP2. A run with an amplitude over 0.6 has broken down, and isn't counted, for the pair or for an atom. CCSD(T) also needs the same Hartree–Fock determinant in both bases. So under 100 eV it isn't given where a jump in the difference between their MP2 correlation energies suggests otherwise, as at about 0.2% of points. MP2 and CCSD(T) correlate the outer 41 of the 115 electrons, and are given only at distances where a gap still lies between those and the rest. In MP2 tests of four heavy pairs that freeze shallow shells, that raised the repulsion by up to 4% at 20 to 110 eV, and by up to 16% at a few eV.", "formulas": "ZBL, Kr–C and Molière aren't calculations of this pair. They're the general screened Coulomb formulas that simulators of sputtering and implantation use, with the last two on Firsov's screening length, as in SDTrimSP's manual (Mutzke et al., report IPP 2019-02).", "numerical_checks": "A sample of 89 pairs was searched again, about twice as widely. Atoms with open d shells are the hardest to search, and there is one such atom in 39 of those pairs, and two in 14. Of the sample's 1845 distances, the second search was over 0.05 eV lower at 5 (at worst by 0.08 eV, for Mg–La at 2.2 Å, or 4% of its energy of 2.11 eV), and the first at 4 (at worst by 0.12 eV, for Br–Zr at 2 Å, or 7.1% of its energy of -1.67 eV). At 24 test geometries of 12 pairs, a much finer grid, exact integrals on the same density, and dropping fewer nearly dependent functions each moved r²SCAN's repulsion by at most 0.004 eV, and at most 0.7%.", "lab_check": "This sort of pair hasn't been checked against measurements, which we have only for pairs of noble gases. Pairs of noble gases missed our check against 26 curves of 14 pairs, which were fitted to the scattering of fast beams between 1954 and 1974, and mostly come from one review (Leonas, Sov. Phys. Usp. 15, 266 (1973)). At the middles of those curves, from 0.4 to 78 eV, r²SCAN's closest approach is off by a mean 5.4% (the mark was 5%, the signed mean is +3.7% and the worst 13%), CCSD(T)'s by 5.4% and the ZBL formula's by 9.7%. In its changes between pairs, of a mean 0.61 Å, r²SCAN is off by 21% (the mark was a third), with the right sign in 219 of the 222 over 0.1 Å.", "doubts": ["All the methods lack spin–orbit coupling, which is strong in W. In rough tests of six pairs with W, Pt, Pb or Bi (smeared r²SCAN without spin, in the double-zeta basis), it raised the repulsion by 8 to 48% at 2 to 5 eV, and moved it by up to 5% near 35 eV, and by at most 0.6% over 200 eV. So the last few eV are probably too low, and the free atom's spin needn't be the real one's.", "Some of these results are doubtful; see the notes after them."], "free_atoms_in_r²SCAN": {"Nb": {"spin": 5, "highest_filled_level_eV": -3.62}, "W": {"spin": 6, "highest_filled_level_eV": -4.3}}, "energies_eV": [{"distance_Å": 0.35, "r²SCAN": 10177.8, "LDA": 10155.0, "PBE0": 10172.1, "ωB97M-V": 10176.5, "Hartree–Fock": 10187.0, "ZBL": 11149.7, "Kr–C": 10017.7, "Molière": 11468.2}, {"distance_Å": 0.4, "r²SCAN": 6980.3, "LDA": 6960.7, "PBE0": 6975.8, "ωB97M-V": 6979.4, "Hartree–Fock": 6990.0, "MP2": 6983.6, "CCSD(T)": 6985.5, "ZBL": 7662.6, "Kr–C": 6817.7, "Molière": 8165.0}, {"distance_Å": 0.45, "r²SCAN": 4892.5, "LDA": 4875.8, "PBE0": 4888.6, "ωB97M-V": 4890.9, "Hartree–Fock": 4900.2, "MP2": 4893.6, "CCSD(T)": 4895.4, "ZBL": 5415.8, "Kr–C": 4766.5, "Molière": 5935.1}, {"distance_Å": 0.5, "r²SCAN": 3445.6, "LDA": 3432.2, "PBE0": 3442.6, "ωB97M-V": 3444.2, "Hartree–Fock": 3450.5, "MP2": 3443.3, "CCSD(T)": 3445.4, "ZBL": 3915.5, "Kr–C": 3407.3, "Molière": 4380.4}, {"distance_Å": 0.6, "r²SCAN": 1814.9, "LDA": 1805.3, "PBE0": 1813.2, "ωB97M-V": 1813.9, "Hartree–Fock": 1819.3, "MP2": 1810.5, "CCSD(T)": 1813.0, "ZBL": 2157.3, "Kr–C": 1835.7, "Molière": 2464.9}, {"distance_Å": 0.7, "r²SCAN": 1032.9, "LDA": 1025.2, "PBE0": 1031.9, "ωB97M-V": 1032.3, "Hartree–Fock": 1038.6, "MP2": 1028.8, "CCSD(T)": 1031.6, "ZBL": 1253.0, "Kr–C": 1042.9, "Molière": 1429.7}, {"distance_Å": 0.8, "r²SCAN": 608.2, "LDA": 601.6, "PBE0": 607.5, "ωB97M-V": 607.8, "Hartree–Fock": 615.0, "MP2": 604.2, "CCSD(T)": 607.2, "ZBL": 757.0, "Kr–C": 615.5, "Molière": 847.1}, {"distance_Å": 0.9, "r²SCAN": 360.4, "LDA": 354.8, "PBE0": 359.9, "ωB97M-V": 360.1, "Hartree–Fock": 367.4, "MP2": 356.5, "CCSD(T)": 359.6, "ZBL": 471.9, "Kr–C": 373.3, "Molière": 510.0}, {"distance_Å": 1.0, "r²SCAN": 214.4, "LDA": 209.7, "PBE0": 214.1, "ωB97M-V": 214.2, "Hartree–Fock": 221.3, "MP2": 210.7, "CCSD(T)": 213.7, "ZBL": 302.0, "Kr–C": 231.0, "Molière": 310.9}, {"distance_Å": 1.1, "r²SCAN": 127.8, "LDA": 123.6, "PBE0": 127.6, "ωB97M-V": 127.6, "Hartree–Fock": 134.6, "MP2": 124.2, "CCSD(T)": 127.2, "ZBL": 197.8, "Kr–C": 145.1, "Molière": 191.4}, {"distance_Å": 1.2, "r²SCAN": 75.46, "LDA": 71.57, "PBE0": 75.25, "ωB97M-V": 75.25, "Hartree–Fock": 82.26, "MP2": 71.86, "CCSD(T)": 74.81, "ZBL": 132.2, "Kr–C": 92.23, "Molière": 118.9}, {"distance_Å": 1.3, "r²SCAN": 43.24, "LDA": 39.51, "PBE0": 43.04, "ωB97M-V": 43.04, "Hartree–Fock": 50.14, "MP2": 39.44, "CCSD(T)": 42.47, "ZBL": 90.1, "Kr–C": 59.14, "Molière": 74.32}, {"distance_Å": 1.4, "r²SCAN": 23.34, "LDA": 19.71, "PBE0": 23.18, "ωB97M-V": 23.18, "Hartree–Fock": 30.41, "MP2": 19.21, "CCSD(T)": 22.42, "ZBL": 62.44, "Kr–C": 38.19, "Molière": 46.74}, {"distance_Å": 1.5, "r²SCAN": 11.23, "LDA": 7.667, "PBE0": 11.14, "ωB97M-V": 11.15, "Hartree–Fock": 18.55, "MP2": 6.741, "CCSD(T)": 10.16, "ZBL": 43.95, "Kr–C": 24.81, "Molière": 29.55}, {"distance_Å": 1.6, "r²SCAN": 4.129, "LDA": 0.611, "PBE0": 4.114, "ωB97M-V": 4.156, "Hartree–Fock": 11.59, "MP2": -1.001, "CCSD(T)": 2.923, "ZBL": 31.37, "Kr–C": 16.2, "Molière": 18.77}, {"distance_Å": 1.8, "r²SCAN": -1.845, "LDA": -5.21, "PBE0": -1.674, "ωB97M-V": -1.512, "Hartree–Fock": 4.776, "MP2": -7.891, "CCSD(T)": -3.244, "ZBL": 16.56, "Kr–C": 6.988, "Molière": 7.653}, {"distance_Å": 2.0, "r²SCAN": -3.578, "LDA": -6.784, "PBE0": -3.339, "ωB97M-V": -3.133, "Hartree–Fock": 2.203, "MP2": -10.38, "ZBL": 9.088, "Kr–C": 3.054, "Molière": 3.16}], "closest_approach": {"about": "The turning point of a head-on collision with that energy in the centre-of-mass frame, by interpolating each method's energies.", "values": [{"energy_eV": 1, "distance_Å": {"r²SCAN": 1.676, "LDA": 1.592, "PBE0": 1.678, "ωB97M-V": 1.681, "MP2": 1.568, "CCSD(T)": 1.64, "ZBL": 2.814, "Kr–C": 2.274, "Molière": 2.264}, "formulas'_errors_in_%_of_r²SCAN's_distance": {"ZBL": 67.9, "Kr–C": 35.7, "Molière": 35.1}, "of_the_methods_but_Hartree–Fock": {"spread_in_%_of_r²SCAN's_distance": 6.8, "against_ZBL": "all stop the atoms closer together"}}, {"energy_eV": 3, "distance_Å": {"r²SCAN": 1.624, "LDA": 1.558, "PBE0": 1.624, "ωB97M-V": 1.626, "Hartree–Fock": 1.917, "MP2": 1.541, "CCSD(T)": 1.598, "ZBL": 2.396, "Kr–C": 2.004, "Molière": 2.012}, "formulas'_errors_in_%_of_r²SCAN's_distance": {"ZBL": 47.5, "Kr–C": 23.4, "Molière": 23.9}, "of_the_methods_but_Hartree–Fock": {"spread_in_%_of_r²SCAN's_distance": 5.2, "against_ZBL": "all stop the atoms closer together"}}, {"energy_eV": 10, "distance_Å": {"r²SCAN": 1.514, "LDA": 1.476, "PBE0": 1.513, "ωB97M-V": 1.513, "Hartree–Fock": 1.632, "MP2": 1.469, "CCSD(T)": 1.502, "ZBL": 1.967, "Kr–C": 1.714, "Molière": 1.74}, "formulas'_errors_in_%_of_r²SCAN's_distance": {"ZBL": 30.0, "Kr–C": 13.2, "Molière": 14.9}, "of_the_methods_but_Hartree–Fock": {"spread_in_%_of_r²SCAN's_distance": 3.0, "against_ZBL": "all stop the atoms closer together"}}, {"energy_eV": 30, "distance_Å": {"r²SCAN": 1.361, "LDA": 1.342, "PBE0": 1.36, "ωB97M-V": 1.36, "Hartree–Fock": 1.403, "MP2": 1.341, "CCSD(T)": 1.356, "ZBL": 1.613, "Kr–C": 1.456, "Molière": 1.497}, "formulas'_errors_in_%_of_r²SCAN's_distance": {"ZBL": 18.6, "Kr–C": 7.0, "Molière": 10.0}, "of_the_methods_but_Hartree–Fock": {"spread_in_%_of_r²SCAN's_distance": 1.5, "against_ZBL": "all stop the atoms closer together"}}, {"energy_eV": 100, "distance_Å": {"r²SCAN": 1.147, "LDA": 1.139, "PBE0": 1.147, "ωB97M-V": 1.147, "Hartree–Fock": 1.16, "MP2": 1.14, "CCSD(T)": 1.146, "ZBL": 1.272, "Kr–C": 1.182, "Molière": 1.237}, "formulas'_errors_in_%_of_r²SCAN's_distance": {"ZBL": 10.9, "Kr–C": 3.1, "Molière": 7.8}, "of_the_methods_but_Hartree–Fock": {"spread_in_%_of_r²SCAN's_distance": 0.7, "against_ZBL": "all stop the atoms closer together"}}, {"energy_eV": 300, "distance_Å": {"r²SCAN": 0.935, "LDA": 0.932, "PBE0": 0.935, "ωB97M-V": 0.935, "Hartree–Fock": 0.94, "MP2": 0.933, "CCSD(T)": 0.935, "ZBL": 1.002, "Kr–C": 0.945, "Molière": 1.007}, "formulas'_errors_in_%_of_r²SCAN's_distance": {"ZBL": 7.1, "Kr–C": 1.1, "Molière": 7.7}, "of_the_methods_but_Hartree–Fock": {"spread_in_%_of_r²SCAN's_distance": 0.4, "against_ZBL": "all stop the atoms closer together"}}, {"energy_eV": 1000, "distance_Å": {"r²SCAN": 0.706, "LDA": 0.705, "PBE0": 0.706, "ωB97M-V": 0.706, "Hartree–Fock": 0.707, "MP2": 0.705, "CCSD(T)": 0.706, "ZBL": 0.744, "Kr–C": 0.708, "Molière": 0.768}, "formulas'_errors_in_%_of_r²SCAN's_distance": {"ZBL": 5.4, "Kr–C": 0.3, "Molière": 8.8}, "of_the_methods_but_Hartree–Fock": {"spread_in_%_of_r²SCAN's_distance": 0.2, "against_ZBL": "all stop the atoms closer together"}}, {"energy_eV": 3000, "distance_Å": {"r²SCAN": 0.521, "LDA": 0.52, "PBE0": 0.52, "ωB97M-V": 0.52, "Hartree–Fock": 0.521, "MP2": 0.52, "CCSD(T)": 0.52, "ZBL": 0.543, "Kr–C": 0.52, "Molière": 0.565}, "formulas'_errors_in_%_of_r²SCAN's_distance": {"ZBL": 4.4, "Kr–C": -0.2, "Molière": 8.6}, "of_the_methods_but_Hartree–Fock": {"spread_in_%_of_r²SCAN's_distance": 0.1, "against_ZBL": "all stop the atoms closer together"}}]}, "momentum_transfer_cross_section": {"about": "The classical scattering integral of 1 − cos θ over the impact area, at that energy in the centre-of-mass frame, by our own quadrature. A calculated curve counts only where it's positive, so the pair's attraction is left out. The nuclear stopping is the energy that the moving atom loses to one at rest, integrated over the impact area, and so is that area times half its loss in a head-on collision. It's for the elements' mean masses, and leaves out electronic stopping.", "values": [{"energy_eV": 100, "area_Å²": {"r²SCAN": 4.65, "LDA": 4.58, "PBE0": 4.64, "ωB97M-V": 4.64, "MP2": 4.6, "CCSD(T)": 4.64, "ZBL": 5.85, "Kr–C": 4.97, "Molière": 5.38}, "formulas'_errors_in_%_of_r²SCAN's_area": {"ZBL": 25.8, "Kr–C": 7.0, "Molière": 15.6}, "nuclear_stopping": {"Nb on W": {"energy_in_the_laboratory_eV": 151, "eV_Å²": {"r²SCAN": 312.0, "ZBL": 393.0}}, "W on Nb": {"energy_in_the_laboratory_eV": 298, "eV_Å²": {"r²SCAN": 618.0, "ZBL": 777.0}}}}, {"energy_eV": 300, "area_Å²": {"r²SCAN": 3.18, "LDA": 3.16, "PBE0": 3.18, "ωB97M-V": 3.18, "MP2": 3.17, "CCSD(T)": 3.18, "ZBL": 3.69, "Kr–C": 3.26, "Molière": 3.65}, "formulas'_errors_in_%_of_r²SCAN's_area": {"ZBL": 16.0, "Kr–C": 2.6, "Molière": 14.9}, "nuclear_stopping": {"Nb on W": {"energy_in_the_laboratory_eV": 452, "eV_Å²": {"r²SCAN": 641.0, "ZBL": 743.0}}, "W on Nb": {"energy_in_the_laboratory_eV": 894, "eV_Å²": {"r²SCAN": 1270.0, "ZBL": 1470.0}}}}, {"energy_eV": 1000, "area_Å²": {"r²SCAN": 1.89, "LDA": 1.88, "PBE0": 1.89, "ωB97M-V": 1.89, "MP2": 1.89, "CCSD(T)": 1.89, "ZBL": 2.1, "Kr–C": 1.89, "Molière": 2.21}, "formulas'_errors_in_%_of_r²SCAN's_area": {"ZBL": 10.9, "Kr–C": 0.2, "Molière": 16.6}, "nuclear_stopping": {"Nb on W": {"energy_in_the_laboratory_eV": 1505, "eV_Å²": {"r²SCAN": 1270.0, "ZBL": 1410.0}}, "W on Nb": {"energy_in_the_laboratory_eV": 2979, "eV_Å²": {"r²SCAN": 2510.0, "ZBL": 2790.0}}}}, {"energy_eV": 3000, "area_Å²": {"r²SCAN": 1.06, "LDA": 1.06, "PBE0": 1.06, "ωB97M-V": 1.06, "MP2": 1.06, "CCSD(T)": 1.06, "ZBL": 1.16, "Kr–C": 1.06, "Molière": 1.26}, "formulas'_errors_in_%_of_r²SCAN's_area": {"ZBL": 9.7, "Kr–C": 0.1, "Molière": 18.8}, "nuclear_stopping": {"Nb on W": {"energy_in_the_laboratory_eV": 4516, "eV_Å²": {"r²SCAN": 2130.0, "ZBL": 2340.0}}, "W on Nb": {"energy_in_the_laboratory_eV": 8936, "eV_Å²": {"r²SCAN": 4220.0, "ZBL": 4630.0}}}}]}, "electronic_states": {"about": "In r²SCAN. The screening is the energy as a share of the bare nuclei's repulsion. The spin is the excess of electrons with one spin over those with the other, or 2S. Where S² is well over S(S + 1), the determinant mixes several spin states, and its spin needn't be the true ground state's. Other methods' spins are given where their lowest configuration's differs. A dipole is positive if the second atom's end is. The next configuration's energy is over the lowest's, and is given only where one that was run lies within 1 eV. It has to differ in its numbers of σ, π, δ or φ electrons, or of doubly filled orbitals.", "values": [{"distance_Å": 0.35, "screening": 0.0815, "electrons": "40 σ, 47 π, 24 δ, 4 φ", "spin": 1, "S²": 0.77, "highest_filled_level_eV": -4.34, "dipole_D": -1.33, "next_configuration_eV": 0.27, "starts_tried": 21}, {"distance_Å": 0.4, "screening": 0.0639, "electrons": "41 σ, 48 π, 22 δ, 4 φ", "spin": 3, "S²": 3.76, "highest_filled_level_eV": -3.05, "dipole_D": -2.62, "next_configuration_eV": 0.96, "starts_tried": 20}, {"distance_Å": 0.45, "screening": 0.0504, "electrons": "43 σ, 48 π, 20 δ, 4 φ", "spin": 1, "S²": 0.75, "highest_filled_level_eV": -2.67, "dipole_D": 0.11, "next_configuration_eV": 0.11, "starts_tried": 22}, {"distance_Å": 0.5, "screening": 0.0394, "electrons": "42 σ, 49 π, 20 δ, 4 φ", "spin": 1, "S²": 0.75, "highest_filled_level_eV": -1.98, "dipole_D": -1.12, "next_configuration_eV": 0.07, "starts_tried": 10}, {"distance_Å": 0.6, "screening": 0.0249, "electrons": "43 σ, 48 π, 20 δ, 4 φ", "spin": 1, "S²": 0.75, "highest_filled_level_eV": -2.01, "dipole_D": -3.04, "next_configuration_eV": 0.23, "starts_tried": 8}, {"distance_Å": 0.7, "screening": 0.0165, "electrons": "43 σ, 48 π, 20 δ, 4 φ", "spin": 1, "S²": 0.75, "highest_filled_level_eV": -2.0, "dipole_D": -5.51, "next_configuration_eV": 0.45, "starts_tried": 6}, {"distance_Å": 0.8, "screening": 0.0111, "electrons": "43 σ, 48 π, 20 δ, 4 φ", "spin": 1, "S²": 0.76, "highest_filled_level_eV": -2.45, "dipole_D": -2.21, "next_configuration_eV": 0.9, "starts_tried": 6}, {"distance_Å": 0.9, "screening": 0.00742, "electrons": "43 σ, 48 π, 20 δ, 4 φ", "spin": 1, "S²": 0.75, "highest_filled_level_eV": -2.72, "dipole_D": -1.52, "starts_tried": 6}, {"distance_Å": 1.0, "screening": 0.00491, "electrons": "43 σ, 48 π, 20 δ, 4 φ", "spin": 1, "S²": 0.75, "highest_filled_level_eV": -2.82, "dipole_D": -1.57, "starts_tried": 6}, {"distance_Å": 1.1, "screening": 0.00322, "electrons": "43 σ, 48 π, 20 δ, 4 φ", "spin": 1, "S²": 0.75, "highest_filled_level_eV": -2.87, "dipole_D": -1.83, "starts_tried": 6}, {"distance_Å": 1.2, "screening": 0.00207, "electrons": "43 σ, 48 π, 20 δ, 4 φ", "spin": 1, "S²": 0.75, "highest_filled_level_eV": -2.95, "dipole_D": -2.14, "starts_tried": 9}, {"distance_Å": 1.3, "screening": 0.00129, "electrons": "43 σ, 48 π, 20 δ, 4 φ", "spin": 1, "S²": 0.75, "highest_filled_level_eV": -3.09, "dipole_D": -2.44, "starts_tried": 9}, {"distance_Å": 1.4, "screening": 0.000748, "electrons": "43 σ, 48 π, 20 δ, 4 φ", "spin": 1, "S²": 0.75, "highest_filled_level_eV": -3.3, "dipole_D": -2.62, "starts_tried": 19}, {"distance_Å": 1.5, "screening": 0.000386, "electrons": "43 σ, 48 π, 20 δ, 4 φ", "spin": 1, "S²": 0.75, "highest_filled_level_eV": -3.58, "dipole_D": -2.68, "starts_tried": 24}, {"distance_Å": 1.6, "screening": 0.000151, "electrons": "43 σ, 48 π, 20 δ, 4 φ", "spin": 1, "S²": 0.76, "highest_filled_level_eV": -3.91, "dipole_D": -2.66, "starts_tried": 24}, {"distance_Å": 1.8, "screening": -7.6e-05, "electrons": "44 σ, 48 π, 19 δ, 4 φ", "spin": 1, "S²": 0.77, "highest_filled_level_eV": -4.19, "dipole_D": -2.48, "next_configuration_eV": 0.19, "starts_tried": 35}, {"distance_Å": 2.0, "screening": -0.000164, "electrons": "44 σ, 48 π, 19 δ, 4 φ", "spin": 1, "S²": 1.41, "highest_filled_level_eV": -4.11, "dipole_D": -2.01, "next_configuration_eV": 0.87, "starts_tried": 32}]}, "convergence_with_the_basis": [{"distance_Å": 0.5, "r²SCAN_eV": {"double_zeta": 3467.1, "triple_zeta": 3445.6, "quadruple_zeta": 3438.9}, "triple_over_quadruple_in_%": 0.2}, {"distance_Å": 0.9, "r²SCAN_eV": {"double_zeta": 363.8, "triple_zeta": 360.4, "quadruple_zeta": 357.4}, "triple_over_quadruple_in_%": 0.8}, {"distance_Å": 1.4, "r²SCAN_eV": {"double_zeta": 23.69, "triple_zeta": 23.34, "quadruple_zeta": 22.86}, "triple_over_quadruple_in_%": 2.1}, {"distance_Å": 1.6, "r²SCAN_eV": {"double_zeta": 4.379, "triple_zeta": 4.129, "quadruple_zeta": 3.956}, "triple_over_quadruple_in_%": 4.4}], "against_VASP": {"about": "How close VASP's PAW files can come. These are other runs than those above: r²SCAN without spin and with Fermi smearing of 0.3 eV, for the pair and its atoms, so that both codes treat spin and occupations alike. The values are free energies. VASP had its PBE-made files, a cubic box of 11 Å and the stated cutoff. Its error is against PySCF with all electrons, and includes those of its frozen cores, its overlapping spheres, its cutoff and its box, and that of PySCF's basis. The box's reached 3.5% in tests with Cs, at 3 eV. VASP's error is given as a percentage only where the all-electron repulsion is over 3 eV. A null is a run that didn't converge or finish, as VASP's may not where its spheres overlap far.", "values": [{"distance_Å": 1.1, "all_electrons_eV": 123.2, "VASP_eV": {"Nb_pv and W at 400 eV": 70.83, "Nb_sv and W_sv at 400 eV": 122.8, "Nb_sv_GW and W_sv_GW at 900 eV": 128.4}, "error_in_%": {"Nb_pv and W at 400 eV": -42.5, "Nb_sv and W_sv at 400 eV": -0.3, "Nb_sv_GW and W_sv_GW at 900 eV": 4.3}}, {"distance_Å": 1.2, "all_electrons_eV": 70.83, "VASP_eV": {"Nb_pv and W at 400 eV": 42.03, "Nb_sv and W_sv at 400 eV": 72.49, "Nb_sv_GW and W_sv_GW at 900 eV": 75.55}, "error_in_%": {"Nb_pv and W at 400 eV": -40.7, "Nb_sv and W_sv at 400 eV": 2.3, "Nb_sv_GW and W_sv_GW at 900 eV": 6.7}}, {"distance_Å": 1.3, "all_electrons_eV": 38.62, "VASP_eV": {"Nb_pv and W at 400 eV": 22.87, "Nb_sv and W_sv at 400 eV": 39.36, "Nb_sv_GW and W_sv_GW at 900 eV": 41.57}, "error_in_%": {"Nb_pv and W at 400 eV": -40.8, "Nb_sv and W_sv at 400 eV": 1.9, "Nb_sv_GW and W_sv_GW at 900 eV": 7.6}}, {"distance_Å": 1.4, "all_electrons_eV": 18.75, "VASP_eV": {"Nb_pv and W at 400 eV": 10.37, "Nb_sv and W_sv at 400 eV": 18.54, "Nb_sv_GW and W_sv_GW at 900 eV": 20.28}, "error_in_%": {"Nb_pv and W at 400 eV": -44.7, "Nb_sv and W_sv at 400 eV": -1.1, "Nb_sv_GW and W_sv_GW at 900 eV": 8.2}}, {"distance_Å": 1.5, "all_electrons_eV": 6.655, "VASP_eV": {"Nb_pv and W at 400 eV": 2.406, "Nb_sv and W_sv at 400 eV": 6.186, "Nb_sv_GW and W_sv_GW at 900 eV": 7.374}, "error_in_%": {"Nb_pv and W at 400 eV": -63.9, "Nb_sv and W_sv at 400 eV": -7.0, "Nb_sv_GW and W_sv_GW at 900 eV": 10.8}}, {"distance_Å": 1.6, "all_electrons_eV": -0.474, "VASP_eV": {"Nb_pv and W at 400 eV": -2.487, "Nb_sv and W_sv at 400 eV": -0.747, "Nb_sv_GW and W_sv_GW at 900 eV": -0.141}}, {"distance_Å": 1.8, "all_electrons_eV": -6.763, "VASP_eV": {"Nb_pv and W at 400 eV": -7.096, "Nb_sv and W_sv at 400 eV": -6.62, "Nb_sv_GW and W_sv_GW at 900 eV": -6.693}}, {"distance_Å": 2.0, "all_electrons_eV": -8.275, "VASP_eV": {"Nb_pv and W at 400 eV": -8.295, "Nb_sv and W_sv at 400 eV": -8.167, "Nb_sv_GW and W_sv_GW at 900 eV": -8.272}}, {"distance_Å": 2.2, "all_electrons_eV": -7.785, "VASP_eV": {"Nb_pv and W at 400 eV": -7.76, "Nb_sv and W_sv at 400 eV": -7.745, "Nb_sv_GW and W_sv_GW at 900 eV": -7.788}}, {"distance_Å": 2.4, "all_electrons_eV": -6.589, "VASP_eV": {"Nb_pv and W at 400 eV": -6.555, "Nb_sv and W_sv at 400 eV": -6.565, "Nb_sv_GW and W_sv_GW at 900 eV": -6.585}}]}, "notes_on_the_results": {"doubts": ["CCSD(T) isn't given at 2 Å, where it probably missed its lowest state.", "At 2 Å a coupled-cluster amplitude is over 0.25, so one determinant describes the pair poorly, and MP2 and CCSD(T) are less sure there.", "At 1.4, 1.5, 1.6, 1.8 Å MP2 is over 1.5 eV and over 10% from CCSD(T), so its second order isn't enough there."]}, "run_times": ["a free atom's levels in PySCF, in r²SCAN and then Hartree–Fock, to choose its frozen core, 2 runs (1 atoms): 13 to 18 s each on 16 vCPUs (AMD EPYC).", "all-electron runs of a free atom in PySCF: a search of its configurations in r²SCAN, and then LDA, PBE0, ωB97M-V, Hartree–Fock, MP2 and CCSD(T), 2 runs (1 atoms): 170 to 309 s each on 16 vCPUs (AMD EPYC).", "all-electron runs of the pair at each distance in PySCF: a search of its configurations in r²SCAN, and then LDA, PBE0, ωB97M-V, Hartree–Fock, MP2 and CCSD(T) (2 atoms): 17,704 s on 32 vCPUs (AMD EPYC).", "a search of the pair's configurations, in all-electron Hartree–Fock in PySCF (2 atoms): 3,724 s on 32 vCPUs (Intel Xeon).", "all-electron runs of a free atom in PySCF, from each high-spin filling of its s and d orbitals: r²SCAN, LDA, PBE0, ωB97M-V, Hartree–Fock, MP2 and CCSD(T), 2 runs (1 atoms): 182 to 292 s each on 16 vCPUs (AMD EPYC, Intel Xeon).", "all-electron r²SCAN single points without spin in PySCF, of the pair and its atoms (2 atoms): 600 s on 16 vCPUs (AMD EPYC)."]}